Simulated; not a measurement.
{"formula": "PbCoOsO6", "space_group": "P312", "property": "band gap and magnetic moments under pressure", "method": {"name": "r²SCAN+U (U = 2.3 eV on Co), from cells of slightly less and more volume with the shape and atoms relaxed, at 0 K", "program": "dft", "known_error": "In our tests of r²SCAN on nine mostly stiff crystals without moments, the gap's dE/d ln V was on average 1.0 eV from the measured one and its dE/dP 7 meV per GPa, though a soft crystal's error per GPa can be many times that, and those tests say nothing of a magnet's slopes."}, "notes": ["The remaining notes are on the crystal's structure and ground state.", "The ground state's two gaps alone don't show whether spin–orbit coupling has inverted the bands.", "With spin–orbit coupling a gap in r²SCAN+U is usually too narrow, unless the bands are inverted, so it needn't be nearer the real one than the gap without.", "The magnetic orders were compared without spin–orbit coupling, which is strong on Os, and can change which is lowest.", "r²SCAN+U can choose the wrong magnetic order, or give one to a crystal that really has none."], "caution": "Some of these results are doubtful; see the notes after them.", "values": {"gap_slope_with_pressure_meV_per_GPa": -82.5, "gap_slope_with_log_volume_eV": 6.93, "least_direct_gap_slope_with_log_volume_eV": null, "log_moment_slope_with_log_volume": -0.22, "hydrostatic_bulk_modulus_GPa": 84.0}, "structure": {"cell": {"a": 5.066, "c": 5.149}, "sites": [["Pb", "1a", 0, 0, 0], ["Co", "1d", "1/3", "2/3", 0.5], ["Os", "1f", "2/3", "1/3", 0.5], ["O", "6l", 0.0003, 0.3871, 0.7032]], "relaxed_in": "r²SCAN+U (U = 2.3 eV on Co)", "starting_structure": "a calculated one from the Alexandria database"}, "ground_state": {"method": "r²SCAN+U", "program": "dft", "energy_above_hull_meV_per_atom": 31, "band_gap_eV": 0.26, "band_gap_with_spin_orbit_eV": 0.08, "magnetic_order": "antiferromagnetic"}, "notes_on_the_results": {"notes": ["With 1% less and more volume (steps of 0.01 in ln V), and the shape and atoms relaxed, in the same magnetic order, the pressure changes by +0.86 and −0.82 GPa, which is a bulk modulus of 84.0 GPa. Each 1% of volume changes a by 0.12% and c by 0.77%.", "The r²SCAN+U gap changes by −72 meV when squeezed and by +67 meV when stretched, so dE/d ln V is 6.93 eV and dE/dP is −82.5 meV per GPa.", "The least direct gap changes by −12 meV when squeezed and by +1 meV when stretched. Those make no single slope. The squeezed side alone gives a dE/d ln V of 1.24 eV and the stretched side 0.08, and neither counts as a result.", "The integral of the spin density's size, which is 0.13 μB per atom, changes by +0.23% when squeezed and by −0.21% when stretched, so d ln m/d ln V is −0.22.", "Spin–orbit coupling more than halves the gap in r²SCAN+U, so these values, which leave it out, may be far off.", "The remaining notes are on the crystal's structure and ground state.", "The crystal has moments on Os, which has no U, and in our tests on such compounds so narrow a gap in r²SCAN+U was typically a seventh of HSE06's."]}, "run_times": {"this_property": ["r²SCAN+U relaxation in a fixed cell, 5 runs (18 atoms, 256 k-points, spin-polarised): from 16 s (1 step) to 32 s (3 steps) on 16 vCPUs, summing to 1.8 min.", "r²SCAN+U single point with band energies, 3 runs (18 atoms, 256 k-points, spin-polarised): from 32 s to 42 s (both of those: bands at 73 k-points) on 16 vCPUs (Intel Xeon), summing to 1.8 min.", "Together these used 58 vCPU-minutes."]}}